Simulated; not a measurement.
{"formula": "DyCu4Au", "space_group": "F-43m", "property": "surface energy and work function", "of": {"face": "(1 0 0)", "termination": "half a plane of Au, with 2 Cu at 0.89 Å beneath it as cut"}, "method": {"name": "r²SCAN on a slab", "program": "our DFT code", "known_error": "In our r²SCAN tests, work functions were 0.2 eV too low on average and up to 0.7 (37 faces of 16 crystals), and five elements' mean surface energies within 21% of measurement; compounds' are untested."}, "notes": ["The surface stress is rough: in our test on one face of a metal, it went from 0.8 to 1.9 N/m with the mesh and the thickness.", "The cut leaves half of one plane on each side, and a face that ends in a whole plane can have very different values.", "The cut breaks 24.1 Cu–Au (2.92 Å), 16.1 Cu–Cu (2.51 Å), 16.1 Dy–Cu (2.92 Å) and 8.0 Dy–Au (3.05 Å) bonds per nm², for the two new faces together.", "The slab is bare and stoichiometric. A learned potential (PET-OMat) chose its cut and starting positions, from which r²SCAN relaxed it. A reconstruction may have been missed, and no other thickness was tried.", "The values leave out spin–orbit coupling.", "The remaining notes are on the crystal's structure and ground state.", "Dy is calculated as trivalent, with its 4f electrons held in the core, so their moment and levels are left out. Its PAW file is pslibrary's, regenerated with an added f projector that was set by agreement with VASP.", "The ground state's values with spin–orbit coupling are our DFT code's without it, plus the changes that VASP finds in r²SCAN, since our DFT code can't add it with our PAW files that hold 4f electrons in the core."], "structure": {"cell": {"a": 7.049}, "sites": [["Dy", "4a", 0, 0, 0], ["Cu", "16e", 0.6241, 0.6241, 0.6241], ["Au", "4c", 0.25, 0.25, 0.25]], "relaxed_in": "r²SCAN", "starting_structure": "a calculated one from the Open Quantum Materials Database", "slab": {"atoms": 48, "thickness_A": 14.1, "surface_cell": {"a": 7.05, "b": 7.05, "gamma": 90.0}}}, "values": {"surface_energy_J_per_m2": 1.56, "work_function_eV": 4.46, "tensile_surface_stress_averaged_over_directions_N_per_m": 0.8, "outer_atoms_move_out_from_slab_middle_A": {"Au": -0.33}}, "ground_state": {"method": "r²SCAN", "program": "our DFT code", "energy_above_hull_meV_per_atom": 0, "magnetic_order_without_4f_moments": "none"}, "notes_on_the_results": {"notes": ["Another cut of this face gives 1.65 J/m², as the mean of its two sides.", "Another cut of this face gives 1.59 J/m², as the mean of its two sides."]}, "run_times": {"this_property": ["The learned potential PET-OMat, first guess at the structure, which DFT may not use (6 atoms): 11 s on 4 vCPUs (Intel Xeon).", "The learned potential PET-OMat, screening and relaxations of candidate slabs, 3 runs (at most 112 atoms): from 38 s (1 face) to 2.9 min (7 faces) on 16 vCPUs (AMD EPYC), summing to 4.5 min.", "Our DFT code, r²SCAN relaxation in a fixed cell, 7 runs (cell with vacuum): from 18 s (24 atoms, 64 k-points, 4 steps) to 96 s (48 atoms, 32 k-points, 4 steps) on 16 vCPUs (AMD EPYC), summing to 5.8 min.", "Our DFT code, r²SCAN single point, 9 runs: from 24 s (24 atoms, 121 k-points, cell with vacuum) to 90 s (48 atoms, 66 k-points, cell with vacuum) on 16 vCPUs, summing to 8.1 min.", "Our DFT code, r²SCAN single point, 3 runs (6 atoms): from 64 s (1,936 k-points) to 3.4 min (2,288 k-points) on 4 vCPUs (AMD EPYC), summing to 6.4 min.", "Together these used 5.3 vCPU-hours.", "These runs were for 7 cuts of its faces together."]}}